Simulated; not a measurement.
{"property": "core-level binding energies and their shifts (XPS)", "surface": "bare β-Si₃N₄(0001)", "species": "SF6 (sulfur hexafluoride), adsorbed whole. 1 of its F is bonded to 1 Si of the surface.", "structure_from": "r²SCAN+rVV10 in our DFT code relaxed it, after a search with a learned potential. It's the lowest structure found in which the adsorbate stays whole, but the search also met a lower product of a reaction. In that functional it lies at -0.45 eV from the clean slab and the free adsorbate.", "series": ["Core levels after adsorption of fluorinating gases on bare β-Si₃N₄(0001), changing the gas", "Core levels after adsorption of the compounds MF6 on bare β-Si₃N₄(0001), changing the central atom M", "Core levels after adsorption of SF6 on β-Si₃N₄(0001), changing how the surface is ended"], "slab": "The slab was cut from the bulk crystal, with five atomic planes. Its lowest layers are held at the bulk's places, and their cut bonds are capped with H. Its top was annealed with the learned potential PET-MAD-S 1.6, and r²SCAN+rVV10 then chose among several forms. Here its cell has 45 Si, 60 N, 18 H, S and 6 F in all, on 1.50 nm², which makes 0.67 of the added species per nm². This is the cleaved face, whose threefold Si and twofold N atoms have states in the gap. The crystal's own narrow channels run straight through the slab, to its held back. The clean face is metastable, as a rearranged form of a slab of 123 atoms lies about 1.5 eV lower in r²SCAN+rVV10.", "definition": "A binding energy is the energy that takes one electron out of that atom's core shell, with the other electrons relaxed and the nuclei held, as in the main line of an X-ray photoelectron spectrum (XPS). It counts from the clean face's vacuum level, with the substrate's own lines held where they are on the clean face, as spectra are aligned in practice. A measured spectrum counts from the sample's Fermi level, and so lies several eV lower, so it's the distances between the lines here, the substrate's included, that compare with one. A shift is this line less the other, so that a positive one is a higher binding energy. Its initial-state part is the change in the depth of the shell's Kohn–Sham level without a hole, and its final-state part is the rest, which is negative where the hole is better screened. Satellites, multiplets and vibrations are left out.", "method": "Plane-wave PAW DFT in VASP 6.6.1, in r²SCAN, HSE06 and PBEsol, all on that one structure, with a cutoff of 450 eV, real-space projectors, Gaussian smearing of 0.05 eV, the Γ point, and the Coulomb kernel cut off across the vacuum. The PAW files are Si_GW, N_GW, H, S_GW and F. Each energy is the difference of two self-consistent total energies, with and without the hole (ΔSCF). The hole is spherical and has no spin, and the rest of the core is frozen. The runs have no spin. The electron leaves the slab. Our own classical correction turns the thin slab, with a hole in every cell, into a thick solid with one hole. It treats the hole as a charge in a layered dielectric (after Komsa and Pasquarello, Phys. Rev. Lett. 110, 095505, 2013), whose permittivity is the slab's own answer to a field in r²SCAN. With a hole the bands' fillings are held, with few or no empty bands, so VASP's warnings of too few bands and of their order are expected. The energy is minimised until a step gains under 3 meV, or for at most 16 steps (twice, if those still gain over 30), in PBEsol from the ground state's orbitals, and then in each other functional from the last one's. That aims at the state which grows out of the ground state, though where the hole pulls an empty level down, electrons can drift into it. Charges are Bader's, from critic2, and count the hole's own. They're only a rough guide to a shift, since a hole makes its atom's basin swell, and the border between two atoms of one element moves easily. So a species' gain of Bader electrons overstates what the hole draws from the slab, most of all where its atom is bonded to the surface. A bond here is a distance within about 0.4 Å of the sum of two covalent radii.", "scale": "The calculation gives only differences, so each functional is made to match one measured line of each element, which no shift depends on: F 1s at 694.31 eV in HF gas (as given by Beach, 1985); S 2p3/2 at 170.2 eV in H2S gas (as given by Jolly, 1980); Si 2p3/2 at 107.1 eV in SiH4 gas (our estimate from the 107.3 eV that Ozaki et al., 2016 give for Si 2p, which we take for the doublet's centre); N 1s at 405.52 eV in NH3 gas (as given by Jana and Herbert, 2023).", "known_errors": "Our lab check was on OH, water and small molecules on oxides, half of them on TiO₂. r²SCAN missed 14 measured shifts between two lines of one element in one sample by 0.30 eV on average, or 11% of their mean size (HSE06 by 0.31 eV and PBEsol by 0.29 eV), and by 1.1 at most, and had the right sign in 14 of the 14 of 0.2 eV or more. It missed 4 distances between lines of unlike elements by 0.34 eV on average, or 0.16% (HSE06 by 0.26 eV and PBEsol by 0.53 eV), and by 0.5 at most. That met our own marks. It had no case like this one, with such a species on this sort of substrate, so these values' errors may be larger. On the molecules by which we chose the PAW files, r²SCAN's shifts differed on average from those of all-electron PySCF, whose whole core relaxes, by 0.03 eV for F (3%; 8 molecules; 0.01 eV in the final-state part alone), 0.29 eV for S (6%; 6 molecules; 0.05 eV in the final-state part alone), 0.18 eV for Si (7%; 6 molecules; 0.11 eV in the final-state part alone) and 0.04 eV for N (1%; 8 molecules; 0.02 eV in the final-state part alone). In tests on a few insulators and semiconductors, a line moved by 0.03 eV on average and 0.16 at most with the holes twice as far apart, at the same coverage (21 holes, in PBEsol); by 0.03 eV on average and 0.10 at most with a thicker slab (9 holes, in PBEsol); by 0.01 eV on average and 0.08 at most with a finer k-mesh (15 holes, in PBEsol); by 0.03 eV on average and 0.13 at most with a cutoff of 600 eV and exact projectors (9 holes, in r²SCAN). Between our thin slabs of one compound, the distance of the substrate's own lines from each other varies by up to about 0.4 eV (0.7 in SrTiO₃). No shift of a surface species from a free molecule was checked against measurements, and such a one also has the error of the face's vacuum level. The lines are for this coverage, and include the field of the species in the other cells. In three PBEsol tests outside metals, a quarter of the coverage moved a line by 0.14 to 0.37 eV, or 14 to 27% of the species' change to the vacuum level. A line also depends on its structure: bonds 0.02 Å shorter moved one molecule's Hf 4f by 0.22 eV.", "substrate": {"about": "Its own lines are of a hole on one atom near the clean slab's middle, which is only 3 Å under its outermost atoms, moved by their initial-state shifts to the mean of that element's atoms there.", "binding_energy_eV": {"Si 2p3/2": {"r²SCAN": 106.81, "HSE06": 106.81, "PBEsol": 106.73}, "N 1s": {"r²SCAN": 402.64, "HSE06": 402.66, "PBEsol": 402.81}}, "standard_deviation_of_those_atoms'_levels_in_r²SCAN_eV": {"Si": 0.15, "N": 0.25}, "electronic_permittivity_in_the_slab's_middle_in_r²SCAN": 4.3, "change_of_the_vacuum_level_from_the_clean_face's_in_r²SCAN_eV": -0.73}, "lines": [{"line": "F 1s", "atom": "F1", "which_is": "F in SF6, bonded to S, and to Si of the surface", "atoms_like_it_with_itself": 1, "bond_lengths_ang": {"S": [1.72], "surface Si": [1.92]}, "height_over_the_clean_face's_outermost_heavy_atom_ang": 1.1, "binding_energy_eV": {"r²SCAN": null, "HSE06": null, "PBEsol": null}}, {"line": "S 2p3/2", "atom": "S2", "which_is": "S in SF6, bonded to 6 F", "atoms_like_it_with_itself": 1, "bond_lengths_ang": {"F": [1.55, 1.55, 1.55, 1.56, 1.56, 1.72]}, "height_over_the_clean_face's_outermost_heavy_atom_ang": 2.7, "binding_energy_eV": {"r²SCAN": null, "HSE06": null, "PBEsol": null}}, {"line": "F 1s", "atom": "F3", "which_is": "F in SF6, bonded to S", "atoms_like_it_with_itself": 5, "bond_lengths_ang": {"S": [1.55]}, "height_over_the_clean_face's_outermost_heavy_atom_ang": 2.1, "doubt": "Its energy was slow to settle, probably as electrons drifted into a level that the hole pulls down. So every functional's value may include some or all of that transfer, and a measured line may be split, or lie higher. ", "binding_energy_eV": {"r²SCAN": 694.19, "HSE06": 694.56, "PBEsol": 693.94}, "shifts": [{"from": "free SF6's F bonded to S", "eV": {"r²SCAN": -0.69, "HSE06": -0.33, "PBEsol": -0.85}, "initial-state_part_in_r²SCAN_eV": 1.54, "final-state_part_in_r²SCAN_eV": -2.23}], "in_r²SCAN": {"bader_charge_without_and_with_the_hole_e": [-0.66, 0.03], "species'_gain_of_bader_electrons_with_the_hole": 0.48, "range_of_the_like_atoms'_initial-state_shifts_from_this_one_eV": [-0.01, 0.2], "correction_for_the_hole's_images_already_included_eV": 2.05}}, {"line": "Si 2p3/2", "atom": "Si4", "which_is": "surface Si bonded to 3 N, and to F of the species", "atoms_like_it_with_itself": 1, "bond_lengths_ang": {"N": [1.6, 1.71, 1.76], "species F": [1.92]}, "height_over_the_clean_face's_outermost_heavy_atom_ang": -0.4, "binding_energy_eV": {"r²SCAN": 107.59, "HSE06": 107.67, "PBEsol": 107.45}, "shifts": [{"from": "the substrate's own line", "eV": {"r²SCAN": 0.78, "HSE06": 0.86, "PBEsol": 0.72}, "initial-state_part_in_r²SCAN_eV": 0.71, "final-state_part_in_r²SCAN_eV": 0.07}], "in_r²SCAN": {"bader_charge_without_and_with_the_hole_e": [3.03, 2.93], "correction_for_the_hole's_images_already_included_eV": 1.85}}], "agreement_of_the_functionals": {"shifts_whose_sign_they_agree_on": 2, "shifts_whose_sign_they_disagree_on": 0, "their_mean_span": "0.33 eV, or 45% of the shifts' mean size"}, "clean_face's_top_atoms'_binding_energies_in_r²SCAN_eV": ["Si bonded to 3 N, 0.5 Å deep: 107.24", "Si bonded to 4 N, 1.6 Å deep: 106.64"], "structure": {"about": "In Å, with z along the outward normal. The atoms with lines are numbered, and the rest of the species and the slab's nearest atoms follow.", "cell_ang": [[13.158, 0.0, 0.0], [-6.579, 11.395, 0.0], [0.0, 0.0, 22.0]], "atoms": ["F1 0.00 0.00 0.00", "S2 -0.01 0.63 1.60", "F3 -0.14 2.05 1.00", "Si4 1.16 0.19 -1.52", "F 1.54 0.72 1.53", "F -0.04 1.16 3.06", "F -1.56 0.46 1.56", "F 0.12 -0.86 2.08", "N 2.00 1.55 -1.36", "N 0.08 0.04 -2.83", "N 2.05 -1.30 -1.16", "N -2.15 1.10 -1.38", "Si 1.00 0.11 -4.31", "Si 2.51 2.30 -2.76", "Si 1.18 -2.73 -1.62", "Si 3.71 -1.33 -1.62", "N -0.40 -2.73 -1.36", "Si -1.66 0.28 -2.77", "N 2.00 1.52 -4.29", "N 2.03 -1.30 -4.29", "N 4.16 -0.27 -2.86"]}, "run_times": ["the ground state of a slab in VASP, in PBEsol and then r²SCAN and then HSE06, with its answer to a field (130 atoms): 1,153 s on 16 vCPUs (Intel Xeon).", "a core hole of a slab in VASP, in PBEsol and then r²SCAN and then HSE06, 4 runs (130 atoms): 1,013 to 1,519 s each on 16 vCPUs (AMD EPYC, Intel Xeon)."]}